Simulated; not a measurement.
{"formula": "SrZrSe3", "space_group": "Pnma", "property": "surface energy and band edges", "of": {"face": "(1 0 0)", "termination": "Se, with Sr at 0.72 Å beneath it as cut"}, "method": {"name": "r²SCAN+rVV10 on a slab", "program": "dft"}, "notes": ["The cut isn't flat, but goes round some atoms.", "The cut breaks 10.4 Sr–Se (3.18 to 3.42 Å) and 3.5 Zr–Se (2.75 Å) bonds per nm², besides 3.5 Sr–Se (3.89 Å) contacts, for the two new faces together.", "The slab is bare and stoichiometric. A learned potential (PET-OMat) chose its cut and starting positions, from which r²SCAN+rVV10 relaxed it, with its middle held."], "caution": "Some of these results are doubtful; see the notes after them.", "values": {"surface_energy_J_per_m2": null, "ionisation_energy_eV": null, "electron_affinity_eV": null}, "structure": {"cell": {"a": 8.955, "b": 3.968, "c": 14.495}, "sites": [["Sr", "4c", 0.0619, 0.25, 0.1782], ["Zr", "4c", 0.3293, 0.25, 0.9429], ["Se", "4c", 0.2082, 0.25, 0.7813], ["Se", "4c", 0.3398, 0.25, 0.5139], ["Se", "4c", 0.4815, 0.25, 0.108]], "relaxed_in": "r²SCAN+rVV10", "starting_structure": "a calculated one from the Materials Project", "slab": {"atoms": 60, "thickness_A": 26.9, "surface_cell": {"a": 3.97, "b": 14.49, "gamma": 90.0}}}, "ground_state": {"method": "r²SCAN+rVV10", "program": "dft", "energy_above_hull_meV_per_atom": 0, "magnetic_order": "none"}, "notes_on_the_results": {"notes": ["More than 3.5 Å below the face, neighbouring atoms move 0.5 Å against each other as the slab relaxes, so it may no longer be a piece of this crystal. So its figures are unreliable, and none is given as a value.", "The remaining notes are on the crystal's structure and ground state.", "In r²SCAN+rVV10, a gap as narrow as this crystal's is often half the real one, or less."], "on_the_method": {"known_error": "None applies, since it gives no value."}}, "run_times": {"this_property": ["The learned potential PET-OMat, first guess at the structure, which DFT may not use (20 atoms): 9 s on 4 vCPUs (Intel Xeon).", "The learned potential PET-OMat, screening and relaxations of candidate slabs, 3 runs (at most 128 atoms): from 28 s (1 face) to 4.7 min (14 faces) on 16 vCPUs, summing to 6.5 min.", "r²SCAN+rVV10 relaxation in a fixed cell (40 atoms, 12 k-points, cell with vacuum, 6 steps): 74 s on 16 vCPUs (Intel Xeon).", "r²SCAN+rVV10 single point (40 atoms, 16 k-points, cell with vacuum): 4 s on one H100 GPU.", "r²SCAN+rVV10 single point, 2 runs (20 atoms): 49 s (96 k-points) and 64 s (80 k-points) on 4 vCPUs (Intel Xeon).", "r²SCAN+rVV10 relaxation in a fixed cell, 5 runs (cell with vacuum): from 19 s (20 atoms, 18 k-points, 5 steps) to 1.8 min (60 atoms, 12 k-points, 6 steps) on 16 vCPUs (AMD EPYC), summing to 5.1 min.", "r²SCAN+rVV10 single point, 7 runs: from 14 s (40 atoms, 5 k-points, cell with vacuum) to 74 s (60 atoms, 16 k-points, cell with vacuum) on 16 vCPUs (AMD EPYC), summing to 4.3 min.", "r²SCAN+rVV10 single point (20 atoms, 10 k-points, cell with vacuum): 25 s on 4 vCPUs (AMD EPYC).", "r²SCAN+rVV10 single point with band energies, 3 runs (cell with vacuum): from 1.9 min to 2.2 min (both of those: 60 atoms, 16 k-points, bands at 21 k-points) on 16 vCPUs (AMD EPYC), summing to 6.2 min.", "r²SCAN+rVV10 single point with band energies, 2 runs (20 atoms, bands at 1 k-point): 21 s (32 k-points) and 22 s (42 k-points) on 4 vCPUs (AMD EPYC).", "HSE06 single point (20 atoms, 32 k-points): 35 s on 32 vCPUs (AMD EPYC).", "HSE06 single point, 2 runs (cell with vacuum): 65 s (20 atoms, 10 k-points) and 92 s (40 atoms, 5 k-points) on 16 vCPUs (AMD EPYC).", "Together these used 7.4 vCPU-hours and 4 s of an H100.", "These runs were for 3 cuts of its faces together."]}}